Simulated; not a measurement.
{"conductor": "TaP (TaAs type)", "space_group": "I4_1md (109)", "shape": "a free-standing (001) film whose faces are the two unlike sides of one cut, with the upper ending in Ta", "atoms_in_the_bare_cut's_repeat": "Ta4P4", "cover_on_the_upper_face": "Cl", "nominal_thickness_nm_at_r²SCAN's_lattice": 1.14, "series": ["The (001) films of TaP (TaAs type) whose faces are the two unlike sides of one cut, with the upper ending in Ta, with Cl on the upper face", "Covers on the 1.14 nm (001) film of TaP (TaAs type) whose faces are the two unlike sides of one cut, with the upper ending in Ta"], "about": "The ballistic conductance counts the channels that are open along the current, with the atoms at rest. It's the most that this perfect periodic structure could pass, with ideal contacts, and isn't a resistivity: a real line conducts far less once it's longer than a mean free path, and roughness can scatter its surface's states most.", "method": "Plane-wave PAW DFT in VASP, in r²SCAN, PBEsol, RPBE and PBEsol+SOC, at 450 eV, with the datasets P, Cl and Ta_pv, about 13 Å of vacuum and no dipole correction. The structure is r²SCAN's, and in PBEsol and RPBE it's scaled evenly to that method's own bulk volume, without being relaxed again. PBEsol+SOC adds spin–orbit coupling to PBEsol's converged potential, without further self-consistency. The self-consistent run, which gives the work function, has a Gaussian smearing of 0.06 eV, and k-points that span 60 Å or more. In its fixed potential we took the bands and their slopes at 891 k-points in r²SCAN, on a mesh that is 2 times as fine near the Fermi level. Our own script then continued each level linearly across its cell of that mesh, found the chemical potential at 300 K, and averaged the number of open channels over the electrons' energies. The bulk's values are calculated likewise, along the same direction, with our tests' finer mesh and shorter step, which may still leave them a few per cent too high. The nominal thickness is that of a layer that holds the conductor's atoms at the bulk's mean volume for an atom. The adsorption energy is over the bare film and half of a molecule of Cl2, at 0 K and with no zero-point energy, so a negative one binds. 1 fΩ m² is 10⁻¹⁵ Ω m², and one quantum is 77.5 µS.", "structure_found_by": "It's a flat cut through the crystal. It keeps r²SCAN's bulk lattice along its plane, in the shortest repeat. PBEsol relaxed all its atoms, both as cut and from a shaken start with no symmetry. The shaken one ended no lower, to within 5 meV, so r²SCAN then relaxed the other. Longer repeats and other packings weren't searched, so it needn't be the lowest form, and a real film might reconstruct or break up. One Cl atom in each repeat was then set on the upper face at 6 places in turn, and the whole film was shaken and relaxed in PBEsol. Those ended up to 0.59 eV apart, and r²SCAN relaxed the lowest, in any symmetry that it nearly had and that cost it no energy. It did the same for the next that was over 0.02 eV higher, and this is the lower of the two. Other coverages, other orders and starts beneath the face weren't tried. The cover has one atom in each repeat of the bare film, or 9.0 per nm². It's perfectly ordered, so it changes the bands but scatters nothing. Its atoms lie 3.3 Å apart, in rows that are 3.3 Å apart and run at 0° to [100] and 90° to [010]. r²SCAN's relaxation has 0.1 eV of smearing, and k-points that span 40 Å or more. With those it also tried a start with parallel moments and one with mixed signs. No moment of 0.1 μB stayed that lowers the cell by 3 meV, so the final runs start with no spin. The bare film, with which it's compared, is magnetic.", "tests": "Our sums gave free electrons' exact conductance within 1% in one, two and three dimensions, but they can miscount at a node or a small gap, usually upwards, unless the mesh there is very fine. Several metals' bulk conductances are within about 1% of those that a second code, our DFT code, gave by another method, and CoSi's and CuAl2's within 3%. A finer mesh moved most tested bulks' by at most about 1%. In seven films, of Cu, Ru, Mo, NiAl, MoP, CoSi and NbAs, a cutoff of 600 eV, 5 Å more vacuum, denser k-points or a finer mesh for the bands moved r²SCAN's conductance by at most 1.1%, its excess energy by 0.4% and its work function by 0.03 eV (0.7%). ", "lab_check": "The conductance hasn't been checked against measurements. The work functions missed our check, on 24 clean faces of ten elements, in films of 1.5 nm or more, against Derry, Kern and Worth's recommended values (as arXiv:1902.07811 quotes them). On average r²SCAN's were 0.28 eV (5.9%) off, PBEsol's 0.20 eV (4.2%) and RPBE's 0.41 eV (8.7%), mostly too low, where our mark was 5%. Their changes between faces were 38 to 43% off, against a mark of 35%, though about 89% had the right sign.", "doubts": ["Some of these results are doubtful; see the notes after them."], "results": {"r²SCAN": {"ballistic_conductance_along": {"[100]": {"in_quanta_of_2e2_over_h_per_nm_of_width": 6.73, "per_area_of_the_cross_section_per_fOhm_m2": 0.457, "the_bulk's_per_fOhm_m2": 0.0484, "over_the_bulk's": 9.45, "over_the_bare_film's": 1.38, "quanta_with_the_chemical_potential_shifted_by_eV": {"-0.2": 8.68, "-0.1": 7.62, "+0.1": 6.19, "+0.2": 4.93}, "conductivity_over_the_bulk's_if_all_states_had_one_lifetime": 8.03}, "[010]": {"in_quanta_of_2e2_over_h_per_nm_of_width": 3.33, "per_area_of_the_cross_section_per_fOhm_m2": 0.227, "the_bulk's_per_fOhm_m2": 0.0484, "over_the_bulk's": 4.68, "over_the_bare_film's": 0.841, "quanta_with_the_chemical_potential_shifted_by_eV": {"-0.2": 4.89, "-0.1": 4.24, "+0.1": 2.34, "+0.2": 1.84}, "conductivity_over_the_bulk's_if_all_states_had_one_lifetime": 2.95}}, "density_of_states_at_the_chemical_potential_per_eV_and_atom_of_the_conductor": 0.307, "the_bulk's_density_of_states": 0.0328, "mean_of_the_two_faces'_work_functions_eV": 5.33, "adsorption_energy_eV_per_atom": -3.62}, "PBEsol": {"lengths_scaled_by": 0.994, "ballistic_conductance_along": {"[100]": {"in_quanta_of_2e2_over_h_per_nm_of_width": 6.95, "per_area_of_the_cross_section_per_fOhm_m2": 0.475, "the_bulk's_per_fOhm_m2": 0.0482, "over_the_bulk's": 9.86, "over_the_bare_film's": 0.676, "quanta_with_the_chemical_potential_shifted_by_eV": {"-0.2": 8.9, "-0.1": 8.33, "+0.1": 6.19, "+0.2": 4.58}, "conductivity_over_the_bulk's_if_all_states_had_one_lifetime": 7.73}, "[010]": {"in_quanta_of_2e2_over_h_per_nm_of_width": 3.78, "per_area_of_the_cross_section_per_fOhm_m2": 0.259, "the_bulk's_per_fOhm_m2": 0.0482, "over_the_bulk's": 5.37, "over_the_bare_film's": 0.583, "quanta_with_the_chemical_potential_shifted_by_eV": {"-0.2": 5.32, "-0.1": 4.67, "+0.1": 2.99, "+0.2": 2.12}, "conductivity_over_the_bulk's_if_all_states_had_one_lifetime": 3.57}}, "density_of_states_at_the_chemical_potential_per_eV_and_atom_of_the_conductor": 0.353, "the_bulk's_density_of_states": 0.0335, "mean_of_the_two_faces'_work_functions_eV": 5.2, "adsorption_energy_eV_per_atom": -3.51}, "RPBE": {"lengths_scaled_by": 1.0073, "ballistic_conductance_along": {"[100]": {"in_quanta_of_2e2_over_h_per_nm_of_width": 6.71, "per_area_of_the_cross_section_per_fOhm_m2": 0.453, "the_bulk's_per_fOhm_m2": 0.0478, "over_the_bulk's": 9.48, "over_the_bare_film's": 0.944, "quanta_with_the_chemical_potential_shifted_by_eV": {"-0.2": 8.83, "-0.1": 7.72, "+0.1": 5.97, "+0.2": 4.19}, "conductivity_over_the_bulk's_if_all_states_had_one_lifetime": 7.79}, "[010]": {"in_quanta_of_2e2_over_h_per_nm_of_width": 3.44, "per_area_of_the_cross_section_per_fOhm_m2": 0.232, "the_bulk's_per_fOhm_m2": 0.0478, "over_the_bulk's": 4.86, "over_the_bare_film's": 0.574, "quanta_with_the_chemical_potential_shifted_by_eV": {"-0.2": 5.0, "-0.1": 4.35, "+0.1": 2.46, "+0.2": 1.71}, "conductivity_over_the_bulk's_if_all_states_had_one_lifetime": 3.19}}, "density_of_states_at_the_chemical_potential_per_eV_and_atom_of_the_conductor": 0.347, "the_bulk's_density_of_states": 0.036, "mean_of_the_two_faces'_work_functions_eV": 5.11, "adsorption_energy_eV_per_atom": -3.07}, "PBEsol+SOC": {"lengths_scaled_by": 0.994, "ballistic_conductance_along": {"[100]": {"in_quanta_of_2e2_over_h_per_nm_of_width": 6.88, "per_area_of_the_cross_section_per_fOhm_m2": 0.471, "the_bulk's_per_fOhm_m2": 0.0333, "over_the_bulk's": 14.1, "over_the_bare_film's": 0.723, "quanta_with_the_chemical_potential_shifted_by_eV": {"-0.2": 8.47, "-0.1": 7.97, "+0.1": 5.9, "+0.2": 4.41}, "conductivity_over_the_bulk's_if_all_states_had_one_lifetime": 13.9}, "[010]": {"in_quanta_of_2e2_over_h_per_nm_of_width": 3.72, "per_area_of_the_cross_section_per_fOhm_m2": 0.254, "the_bulk's_per_fOhm_m2": 0.0333, "over_the_bulk's": 7.64, "over_the_bare_film's": 0.584, "quanta_with_the_chemical_potential_shifted_by_eV": {"-0.2": 5.03, "-0.1": 4.56, "+0.1": 2.8, "+0.2": 2.16}, "conductivity_over_the_bulk's_if_all_states_had_one_lifetime": 6.25}}, "density_of_states_at_the_chemical_potential_per_eV_and_atom_of_the_conductor": 0.379, "the_bulk's_density_of_states": 0.0335}}, "agreement_on_the_conductance_per_area": {"[100]": {"range_across_methods_as_percent_of_their_mean": 5, "it_is": "above the bulk's in every method"}, "[010]": {"range_across_methods_as_percent_of_their_mean": 13, "it_is": "above the bulk's in every method"}}, "inside_the_film": {"about": "In r²SCAN. The shares of the conductance along [100] weigh each state by its projections on the atoms' spheres, which favour d orbitals.", "layers": 8, "spacings_of_the_top_layers_in_the_bulk_and_here_A": [[0.949, 0.954], [1.901, 1.882], [0.949, 0.971]], "the_cover": {"atoms_per_nm2": 9.0, "height_over_the_conductor's_highest_atom_A": 1.88, "bonds_within_1.25_times_its_shortest_A": {"Ta": [2.51, 2.51]}, "percent_of_the_conductance": 3.0}, "percent_of_the_conductance_by_layer_from_the_top": [["Ta", 43.1], ["P", 1.2], ["Ta", 16.0], ["P", 1.7], ["Ta", 12.2], ["P", 1.9], ["Ta", 12.3], ["P", 8.6]]}, "structure_in_r²SCAN": {"repeat_A": [[3.3248, 0.0, 0.0], [0.0, 3.3248, 0.0]], "currents'_directions": {"[100]": [1.0, 0.0, 0.0], "[010]": [0.0, -1.0, 0.0]}, "atoms_A": [["P", 1.674, 0.008, 7.405], ["Ta", 0.012, 1.67, 8.369], ["P", 0.012, 0.008, 10.28], ["Ta", 1.674, 1.67, 11.248], ["P", 0.012, 1.67, 13.152], ["Ta", 1.674, 0.008, 14.123], ["P", 1.674, 1.67, 16.005], ["Ta", 0.012, 0.008, 16.959], ["Cl", 0.012, 1.67, 18.844]]}, "notes_on_the_results": {"doubts": ["Of the bare film. It has moments in r²SCAN, unlike the bulk in these runs. r²SCAN tends to overestimate a metal's moments, so they may be too large or spurious.", "Of the bare film. The methods differ by over half on the largest moment, which is part of their spread."]}, "run_times": ["r²SCAN relaxation of a bulk crystal, in VASP, 2 runs (4 atoms): 54 to 181 s each on 16 vCPUs (AMD EPYC, Intel Xeon).", "r²SCAN bands of a bulk crystal, in VASP (4 atoms): 4,726 s on 32 vCPUs (Intel Xeon).", "PBEsol relaxation of a bulk crystal, in VASP, 2 runs (4 atoms): 17 to 97 s each on 16 vCPUs (AMD EPYC).", "PBEsol bands of a bulk crystal, in VASP (4 atoms): 1,688 s on 32 vCPUs (Intel Xeon).", "RPBE relaxation of a bulk crystal, in VASP, 2 runs (4 atoms): 16 to 93 s each on 16 vCPUs (AMD EPYC, Intel Xeon).", "RPBE bands of a bulk crystal, in VASP (4 atoms): 1,651 s on 32 vCPUs (Intel Xeon).", "PBEsol bands with spin–orbit coupling of a bulk crystal, in VASP (4 atoms): 15,539 s on 32 vCPUs (Intel Xeon).", "PBEsol relaxation of a film, in VASP, 10 runs (8 to 9 atoms): 48 to 1,439 s each on 16 vCPUs (AMD EPYC, Intel Xeon).", "r²SCAN relaxation of a film, in VASP, 5 runs (8 to 9 atoms): 507 to 948 s each on 16 vCPUs (AMD EPYC, Intel Xeon).", "r²SCAN single point of a film, in VASP, 8 runs (8 to 9 atoms): 526 to 2,929 s each on 16 vCPUs (AMD EPYC, Intel Xeon).", "r²SCAN bands of a film, in VASP, 2 runs (8 to 9 atoms): 2,354 to 3,509 s each on 16 vCPUs (AMD EPYC, Intel Xeon).", "r²SCAN single point of a bulk crystal, in VASP (4 atoms): 94 s on 16 vCPUs (AMD EPYC).", "PBEsol bands of a film, in VASP, 2 runs (8 to 9 atoms): 1,479 to 2,070 s each on 16 vCPUs (AMD EPYC, Intel Xeon).", "PBEsol single point of a film, in VASP, 2 runs (8 atoms): 493 to 812 s each on 16 vCPUs (AMD EPYC).", "PBEsol single point of a bulk crystal, in VASP (4 atoms): 56 s on 16 vCPUs (Intel Xeon).", "RPBE bands of a film, in VASP, 2 runs (8 to 9 atoms): 877 to 1,319 s each on 16 vCPUs (AMD EPYC).", "RPBE single point of a film, in VASP, 2 runs (8 atoms): 237 to 303 s each on 16 vCPUs (AMD EPYC, Intel Xeon).", "RPBE single point of a bulk crystal, in VASP (4 atoms): 102 s on 16 vCPUs (AMD EPYC).", "PBEsol bands with spin–orbit coupling of a film, in VASP, 2 runs (8 to 9 atoms): 1,720 to 1,782 s each on 16 vCPUs (AMD EPYC, Intel Xeon).", "r²SCAN relaxation of a molecule, in VASP, 2 runs (2 atoms): 20 to 36 s each on 16 vCPUs (Intel Xeon).", "r²SCAN single point of a molecule, in VASP (2 atoms): 18 s on 16 vCPUs (AMD EPYC).", "PBEsol relaxation of a molecule, in VASP, 2 runs (2 atoms): 10 to 11 s each on 16 vCPUs (Intel Xeon).", "PBEsol single point of a molecule, in VASP (2 atoms): 6 s on 16 vCPUs (Intel Xeon).", "RPBE relaxation of a molecule, in VASP, 2 runs (2 atoms): 8 to 14 s each on 16 vCPUs (AMD EPYC).", "RPBE single point of a molecule, in VASP (2 atoms): 9 s on 16 vCPUs (AMD EPYC)."]}